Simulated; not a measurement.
{"material": "amorphous Si₃₇C₃₁H₁₈N₁₄ at 2.300 g/cm³", "family": "covalent amorphous films", "design": {"base": "Si", "second": "C", "second_percent": 31, "third": "H", "third_percent": 18, "fourth": "N", "fourth_percent": 14, "packing": 89}, "nominal_atomic_percent": {"C": 31.0, "H": 18.0, "N": 14.0, "Si": 37.0}, "method": "One cell of this glass, which learned potentials quenched from the melt and DFT then relaxed. One cell's values scatter about the glass's. Springs hindered gas molecules from forming while it was hot, and where there is Si they also hinder any O from bonding to C or H. The density is an input. So fast a quench leaves far more dangling bonds than a real film has, and the composition may really crystallise or unmix. VASP then calculated the cells in r²SCAN+rVV10 at one k-point, without spin. A cell counts as relaxed if no force is over 0.15 eV/Å. A learned potential proposes how the ions follow a strain or a field, and directions in which it slides are pinned. That can leave one cell's modulus a fifth too high. The moduli are Voigt's averages, an upper bound. Neighbours are counted within 0.4 Å of the sum of their covalent radii but not across four-membered rings, and their means are over the atoms other than hydrogen. The mean bond length averages each kind of bond's median, and leaves out bonds to hydrogen. The formation energy is from the elements' crystals and molecules, whose runs had their own cutoff and k-meshes, with no correction. The electrons' responses are plain r²SCAN's. The spectrum is of independent electrons on a finer mesh, with the empty bands raised by HSE06's shift. The index is at 633 nm, from ε∞ in a finite field, with that spectrum's dispersion. A defect's absorption can pull a cell's index below √ε∞.", "check_against_measurements": {"summary": "Against measurements on deposited films, at their measured densities, this method's mean error, and its root-mean-square error in a change, were: Young's modulus 15% high and 31% (9 cases, and 4 with no value); index 31% high and 76% (10 cases, and 7 with no value); dielectric constant κ 4% low and 23% (13 cases, and 1 with no value). Over amorphous materials of all sorts, they were 1% high and 2% for 50 bond lengths, and 1% high and 13% for 53 coordination numbers. The index did no better than predicting no change. No formation energy or thermal conductivity was compared.", "properties": {"Young's modulus": {"bar": "missed, with an error in a change of 31%, against a bar of 22% and 143% for predicting no change", "least_change_taken_as_resolved": "37%"}, "dielectric constant κ": {"bar": "missed, with an error in a change of 23%, against a bar of 15% and 40% for predicting no change", "least_change_taken_as_resolved": "27%"}, "mean bond length": {"bar": "missed, with an error in a change of 2.7% among films, against a bar of 2% and 22% for predicting no change", "least_change_taken_as_resolved": "4%"}, "mean coordination number": {"bar": "missed, with an error in a change of 13% (15% among films), against a bar of 10% and 69% for predicting no change", "least_change_taken_as_resolved": "17%"}}, "failed": {"refractive index": "an error in a change of 76%, against a bar of 3.5% and 18% for predicting no change"}}, "atoms_in_the_cell": {"C": 35, "H": 20, "N": 16, "Si": 41}, "density_g_per_cm3": 2.3, "youngs_modulus_gpa": 180.609, "mean_coordination": 3.783, "mean_bond_length_angstrom": 1.862, "formation_energy_ev_per_atom": -0.145, "pressure_gpa": -6.08, "bulk_modulus_gpa": 95.754, "shear_modulus_gpa": 76.165, "failures": [], "structure_from_the_learned_potential": {"cubic_cell_side_angstrom": 10.945, "positions_angstrom": {"C": [[7.407, 2.328, 8.01], [0.455, 5.032, 3.936], [8.761, 1.372, 8.091], [9.529, 5.16, 1.32], [5.124, 5.684, 7.605], [5.12, 2.497, 5.875], [7.267, 5.096, 10.086], [9.855, 6.912, 9.671], [8.322, 6.236, 4.055], [3.8, 2.385, 3.467], [5.272, 9.144, 10.575], [5.229, 5.347, 4.263], [1.052, 2.074, 8.31], [3.606, 9.267, 6.977], [2.578, 4.005, 6.228], [0.092, 7.603, 2.9], [0.208, 10.711, 4.407], [7.296, 10.675, 2.368], [7.099, 3.949, 2.181], [7.935, 3.919, 5.245], [5.742, 8.113, 2.774], [6.325, 10.532, 7.541], [8.632, 2.418, 10.849], [1.557, 9.463, 0.725], [2.727, 6.867, 2.694], [7.565, 10.449, 10.307], [6.412, 7.967, 5.726], [5.807, 0.404, 1.781], [8.983, 9.277, 6.862], [8.101, 1.127, 5.315], [4.896, 10.429, 4.596], [4.518, 2.403, 7.336], [5.071, 6.115, 1.037], [2.568, 0.931, 5.738], [9.428, 2.227, 3.012]], "H": [[1.663, 7.155, 5.312], [1.256, 2.781, 9.122], [2.474, 6.001, 2.045], [1.802, 1.235, 5.024], [4.162, 6.041, 0.427], [3.322, 8.221, 7.097], [0.08, 0.727, 4.921], [3.957, 9.87, 4.394], [2.73, 2.356, 3.218], [10.511, 5.056, 0.826], [3.833, 7.044, 5.625], [8.428, 8.611, 3.4], [0.992, 10.848, 3.646], [10.45, 1.921, 2.747], [6.585, 3.002, 2.419], [4.211, 8.975, 10.362], [3.112, 4.419, 10.027], [3.674, 9.635, 8.012], [4.472, 6.435, 8.1], [0.906, 4.333, 3.221]], "N": [[8.186, 6.187, 7.295], [3.526, 3.712, 9.425], [9.894, 10.383, 3.774], [6.924, 7.824, 8.557], [3.255, 1.317, 0.68], [0.98, 10.207, 7.761], [10.59, 7.973, 9.725], [4.941, 3.196, 0.748], [10.464, 10.869, 9.993], [5.146, 1.153, 9.81], [10.599, 2.911, 5.944], [7.639, 7.728, 0.679], [9.606, 4.009, 8.521], [10.46, 5.604, 6.447], [0.725, 9.678, 5.374], [9.679, 9.381, 1.188]], "Si": [[8.158, 3.478, 9.451], [9.246, 2.629, 4.855], [7.032, 2.554, 6.101], [10.681, 9.554, 6.795], [5.922, 7.78, 0.878], [9.796, 5.653, 8.092], [7.177, 7.734, 3.995], [5.784, 1.333, 8.23], [2.107, 10.239, 6.391], [4.211, 1.19, 4.863], [6.054, 4.546, 0.725], [9.921, 5.956, 2.98], [5.168, 6.469, 5.82], [8.787, 5.477, 5.749], [0.921, 0.389, 9.085], [5.343, 9.574, 6.218], [4.122, 2.399, 10.433], [4.023, 4.113, 7.784], [1.588, 8.148, 1.897], [8.155, 0.016, 6.886], [6.745, 6.079, 8.537], [6.529, 9.376, 9.139], [5.845, 10.932, 10.932], [8.752, 3.296, 1.521], [8.024, 9.508, 0.868], [7.77, 7.952, 7.041], [8.533, 6.303, 0.054], [10.784, 9.368, 10.822], [5.742, 9.966, 3.042], [9.899, 9.004, 2.819], [4.601, 6.578, 2.828], [1.344, 6.679, 3.97], [2.306, 0.023, 0.041], [7.065, 4.793, 3.829], [8.895, 0.828, 9.949], [4.572, 1.871, 1.861], [2.535, 2.251, 7.01], [4.144, 3.775, 4.796], [0.632, 4.398, 5.704], [8.546, 0.584, 3.539], [10.249, 2.579, 7.666]]}}, "structure_relaxed_by_dft": {"cubic_cell_side_angstrom": 10.945, "positions_angstrom": {"C": [[7.41, 2.303, 7.982], [0.435, 4.966, 3.882], [8.754, 1.362, 8.074], [9.509, 5.101, 1.308], [5.114, 5.647, 7.607], [5.115, 2.474, 5.851], [7.252, 5.079, 10.088], [9.872, 6.887, 9.609], [8.277, 6.259, 4.039], [3.789, 2.385, 3.453], [5.311, 9.132, 10.6], [5.192, 5.348, 4.27], [1.053, 2.107, 8.262], [3.609, 9.261, 7.0], [2.587, 3.979, 6.177], [10.919, 7.469, 2.885], [0.081, 10.734, 4.63], [7.302, 10.671, 2.345], [7.094, 3.949, 2.181], [7.908, 3.906, 5.219], [5.774, 8.11, 2.796], [6.336, 10.505, 7.541], [8.63, 2.395, 10.839], [1.67, 9.392, 0.434], [2.728, 7.004, 2.693], [7.608, 10.42, 10.318], [6.351, 7.922, 5.771], [5.848, 0.418, 1.784], [8.971, 9.252, 6.91], [8.083, 1.102, 5.294], [4.904, 10.412, 4.596], [4.529, 2.37, 7.311], [5.097, 6.132, 1.048], [2.556, 0.9, 5.727], [9.411, 2.204, 2.99]], "H": [[1.633, 7.06, 5.264], [1.264, 2.822, 9.068], [2.442, 6.324, 1.864], [1.786, 1.229, 5.028], [4.209, 6.079, 0.401], [3.324, 8.215, 7.147], [10.726, 0.607, 5.302], [3.974, 9.837, 4.376], [2.73, 2.357, 3.157], [10.514, 5.026, 0.85], [3.761, 7.009, 5.693], [8.122, 8.955, 3.988], [0.885, 0.171, 3.988], [10.442, 1.903, 2.742], [6.569, 3.015, 2.453], [4.246, 8.94, 10.419], [3.11, 4.379, 9.998], [3.663, 9.67, 8.026], [4.454, 6.394, 8.105], [0.849, 4.263, 3.145]], "N": [[8.162, 6.143, 7.274], [3.53, 3.67, 9.399], [9.903, 10.352, 3.798], [6.93, 7.786, 8.574], [3.302, 1.311, 0.659], [0.994, 10.229, 7.764], [10.534, 7.983, 9.652], [4.956, 3.204, 0.727], [10.458, 10.876, 9.904], [5.165, 1.131, 9.788], [10.579, 2.896, 5.916], [7.727, 7.723, 0.699], [9.6, 3.993, 8.493], [10.436, 5.572, 6.401], [0.707, 9.597, 5.415], [9.814, 9.477, 1.181]], "Si": [[8.159, 3.457, 9.441], [9.227, 2.624, 4.819], [7.027, 2.518, 6.065], [10.69, 9.467, 6.868], [5.995, 7.782, 0.912], [9.773, 5.627, 8.029], [7.206, 7.818, 4.067], [5.802, 1.298, 8.208], [2.097, 10.2, 6.384], [4.186, 1.161, 4.847], [6.066, 4.555, 0.723], [9.875, 5.948, 2.953], [5.127, 6.462, 5.838], [8.761, 5.467, 5.698], [0.94, 0.431, 9.072], [5.346, 9.538, 6.23], [4.154, 2.381, 10.419], [4.035, 4.086, 7.762], [1.684, 8.556, 2.096], [8.146, 10.935, 6.887], [6.733, 6.054, 8.547], [6.574, 9.342, 9.163], [5.876, 10.917, 10.932], [8.742, 3.282, 1.507], [8.139, 9.5, 0.909], [7.751, 7.927, 7.043], [8.566, 6.267, 0.064], [10.846, 9.381, 10.734], [5.757, 9.955, 3.03], [10.526, 9.19, 2.721], [4.579, 6.626, 2.839], [1.3, 6.652, 3.878], [2.294, 0.055, 0.01], [7.04, 4.814, 3.821], [8.905, 0.815, 9.932], [4.608, 1.882, 1.854], [2.529, 2.238, 6.981], [4.124, 3.776, 4.79], [0.624, 4.38, 5.644], [8.546, 0.539, 3.523], [10.239, 2.569, 7.636]]}}, "run_times": ["melt and quenches on learned NEPs in LAMMPS, and an anneal on PET-MAD-S 1.6, 6 runs (112 to 113 atoms): 4,426 to 6,214 s each on 4 vCPUs (AMD EPYC).", "r²SCAN+rVV10 relaxation in VASP, 6 runs (112 to 113 atoms): 398 to 4,473 s each on 16 vCPUs (AMD EPYC, Intel Xeon).", "r²SCAN response to a field in VASP, 3 runs (113 atoms): 1,577 to 2,698 s each on 16 vCPUs (AMD EPYC).", "r²SCAN response to a field in VASP (again, by damped steps, as the Born charges had missed their sum rule), 2 runs (113 atoms): 2,510 to 2,611 s each on 16 vCPUs (AMD EPYC, Intel Xeon).", "r²SCAN+rVV10 force constants in VASP, 3 runs (113 atoms): 722 to 1,074 s each on 16 vCPUs (AMD EPYC, Intel Xeon).", "r²SCAN+rVV10 elastic constants in VASP, 6 runs (112 to 113 atoms): 1,121 to 5,248 s each on 16 vCPUs (AMD EPYC).", "HSE06 levels in VASP, 4 runs (112 to 113 atoms): 112 to 745 s each on 16 vCPUs (AMD EPYC).", "r²SCAN optical spectrum in VASP, 4 runs (112 to 113 atoms): 473 to 839 s each on 16 vCPUs (AMD EPYC).", "r²SCAN response to a field in VASP, with no result: 403 s on 16 vCPUs (AMD EPYC)."]}